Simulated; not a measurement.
{"formula": "LiMgGa4", "space_group": "P-6m2", "property": "plasma frequency and Fermi velocity", "method": {"name": "r²SCAN", "program": "The DFT code and BoltzTraP2 26.3.1", "known_error": "In our tests on 28 metals, its plasma frequencies missed the measured ones by 13% in the median and were mostly too high, most of all in the magnets Fe and FeSn, at 1.7 and 2.6 times the measured."}, "notes": ["BoltzTraP2 interpolated the bands from 416 irreducible k-points. The sums over the Fermi surface are at 300 K, without spin–orbit coupling. The plasma frequency is Drude's, unscreened. All electrons are taken to have one mean free path λ, which isn't calculated. Correlations that make electrons heavier are left out."], "structure": {"cell": {"a": 4.226, "c": 6.885}, "sites": [["Li", "1a", 0, 0, 0], ["Mg", "1b", 0, 0, 0.5], ["Ga", "2h", "1/3", "2/3", 0.1897], ["Ga", "2i", "2/3", "1/3", 0.2981]], "relaxed_in": "r²SCAN", "starting_structure": "a calculated one from the Alexandria database"}, "values": {"plasma_frequency_eV": 5.27, "rms_fermi_velocity_1e5_m_per_s": 8.69, "resistivity_times_mean_free_path_1e-16_ohm_m2": 16.3, "lowest_plasma_frequency_eV": 5.21, "highest_plasma_frequency_eV": 5.4, "resistivity_times_mean_free_path_along_best_axis_1e-16_ohm_m2": 15.9, "resistivity_times_mean_free_path_along_worst_axis_1e-16_ohm_m2": 16.5}, "ground_state": {"method": "r²SCAN", "program": "dft", "energy_above_hull_meV_per_atom": 0, "magnetic_order": "none"}, "notes_on_the_results": {"notes": ["The plasma frequency is 5.21 eV in the ab plane and 5.40 along c, with a root mean square of 5.27. On their own k-mesh, these sums have 0.25 states per eV and atom at the Fermi level.", "The resistivity times λ is 16.5 × 10⁻¹⁶ Ω m² in the ab plane and 15.9 along c, with a harmonic mean of 16.3."]}, "run_times": {"this_property": ["r²SCAN single point with band energies, 4 runs (6 atoms, 486 k-points): from 11 s (bands at 64 k-points) to 34 s (bands at 180 k-points) on 4 vCPUs (Intel Xeon), summing to 96 s.", "r²SCAN single point with band energies (6 atoms, 486 k-points, bands at 416 k-points): 5 s on 16 vCPUs (AMD EPYC).", "BoltzTraP2, band interpolation and Boltzmann transport, 3 runs (6 atoms, 5 bands): from 10 s (180 irreducible k-points) to 12 s (416 irreducible k-points) on 4 vCPUs (AMD EPYC), summing to 34 s.", "Together these used 10 vCPU-minutes."]}}